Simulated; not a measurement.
{"formula": "AlNbO4", "space_group": "C2/m", "property": "point defect", "of": {"defect": "W on Nb's site"}, "method": {"name": "HSE06 supercell at one k-point, with the atoms held where r²SCAN left them after a search in PBEsol, and corrected for its size", "program": "VASP 6.6.1, with our DFT code for the band gap and the permittivities, and pydefect 0.10.1 for the correction", "known_error": "Twenty donors' levels were 0.13 eV from measured ones on average, but the eight deeper than 0.1 eV were 0.3 off and the worst 1.2."}, "notes": ["Charges from +1 to −1 were calculated, in a supercell of 96 atoms whose images lie 9.9 Å apart. There, at one mean-value k-point, away from Γ, VASP relaxed eight defect structures with PBEsol, and then, with r²SCAN, the best at each charge that the defect held. A relaxation stops, often at its first step in the second functional, once it is predicted to gain under 4 meV more in the first or 8 meV in the second, and that gain is counted. One that runs out of steps may have up to 50 meV left. The size correction (after Kumagai and Oba) uses a static permittivity of 9.6 to 15.5 by axis.", "Where W has a partly filled d or f shell, its levels are less sure, since its structures and spins are r²SCAN's, and a hybrid too can misplace such a shell.", "Only the nearest neighbours are listed, so longer bonds may be left out.", "In such a compound of Nb, HSE06's gap may be too wide as well as too narrow, and the levels' depths err with it.", "The remaining notes are on the crystal's structure and ground state.", "In a wide-gap oxide of Ti, V, Nb, Ta, Mo or W, the gap in r²SCAN is typically 0 to 15% below the measured edge of absorption, by our tests."], "caution": "Some of these results are doubtful; see the notes after them.", "structure": {"cell": {"a": 12.135, "b": 3.766, "c": 6.482, "beta": 107.77}, "sites": [["Al", "4i", 0.2021, 0, 0.3235], ["Nb", "4i", 0.1047, 0, 0.7369], ["O", "4i", 0.0572, 0, 0.3624], ["O", "4i", 0.1409, 0, 0.0265], ["O", "4i", 0.2631, 0, 0.6418], ["O", "4i", 0.3575, 0, 0.2964]], "relaxed_in": "r²SCAN", "starting_structure": "a calculated one from the Materials Project"}, "values": {"host_band_gap_eV": 5.12, "stable_charges": [1, 0], "further_charges_may_be_stable": true, "transition_levels": [{"charges": "+1/0", "above_valence_band_eV": 3.96, "below_conduction_band_eV": 1.15}]}, "ground_state": {"method": "r²SCAN", "program": "our DFT code", "energy_above_hull_meV_per_atom": 0, "magnetic_order": "none"}, "notes_on_the_results": {"notes": ["VASP then ran HSE06 on three of the defect's structures and on the perfect cell, with the atoms held. Those are the states that were stable in r²SCAN or might become so, and the hybrid hasn't tested any other charge. The valence-band top is the perfect cell's highest level, moved by r²SCAN's step from its k-point to the true top, and the gap of 5.1 eV is HSE06's by our DFT code.", "The study in r²SCAN has these doubts. At a charge of −1, but for the move of the conduction-band bottom to HSE06's, electrons are bound hardly more deeply than in the perfect crystal, if at all, and may lie on the host. So that charge isn't counted. Whether a charge more negative than 0 is stable isn't known, since that turns on an energy that this method can't give. The hybrid ran only on its structures, so a level beside a charge of −1 isn't settled here either.", "As the Fermi level rises through the gap, the defect's charge goes from +1 to 0. (+1/0) lies 3.96 eV above the valence-band top and 1.15 eV below the conduction-band bottom. No negative state was found to be stable in the gap (though the crossing (0/−1) lies only 0.25 eV inside the conduction band).", "Counting from the valence-band top, the study from r²SCAN's energies, in the same gap, has (+1/0) at 4.08 eV; (0/−1) at 4.93 eV. Not all of that study's levels are settled.", "At a charge of +1, it has 5 O at 1.77 to 2.11 Å, where Nb had 5 O at 1.79 to 2.19 Å. At a charge of 0, with one unpaired electron and 76% of the atoms' spin on one W, it has 5 O at 1.76 to 2.08 Å, where Nb had 5 O at 1.79 to 2.19 Å.", "At a charge of −1, HSE06 leaves a force of 0.8 eV/Å, net of any in the perfect cell, on an atom of a localised state that misses being stable by 0.25 eV, so that state might gain up to some tenths of an eV by relaxing."]}, "run_times": {"this_property": ["Our DFT code, r²SCAN single point (12 atoms, 72 k-points): 6 s on 4 vCPUs (AMD EPYC).", "Our DFT code, HSE06 single point with band energies (12 atoms, 36 k-points, bands at 6 k-points): 28 s on 16 vCPUs (AMD EPYC).", "Our DFT code, r²SCAN single point with band energies (12 atoms, 128 k-points, bands at 4 k-points): 8 s on 4 vCPUs (AMD EPYC).", "Our DFT code, r²SCAN DFPT Γ-point phonons, permittivity and Born charges with their ground state (12 atoms, 72 k-points, further k-points of its own for the field's response): 14 s on 16 vCPUs (AMD EPYC).", "pydefect, finite-size charge corrections, 10 runs: 2 to 3 s each on 4 vCPUs, summing to 24 s.", "Its runs, timed or not, include those on the perfect crystal, and the semilocal search for the defect's structures."]}}